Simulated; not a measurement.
{"material": "amorphous Sn₇₂Si₁₉In₉ oxide", "family": "amorphous oxide semiconductors", "design": {"base": "Sn", "second": "In", "second_percent": 9, "third": "Si", "third_percent": 19, "fourth": null, "fourth_percent": 0}, "nominal_atomic_percent": {"In": 3.05, "O": 66.16, "Si": 6.43, "Sn": 24.37}, "method": "One cell of this glass, which learned potentials quenched from the melt and DFT then relaxed. One cell's values scatter about the glass's. Springs kept the hot anions from pairing. So fast a quench leaves more disorder than a real glass has, and the composition may really crystallise or unmix. VASP then calculated the cells in r²SCAN+rVV10 at one k-point, without spin. A cell counts as relaxed if no force is over 0.15 eV/Å. A learned potential proposes how the ions follow a strain or a field, and directions in which it slides are pinned. That can leave one cell's modulus a fifth too high. The moduli are Voigt's averages, an upper bound. Neighbours are counted within 1.32 times the cation's usual distance to its three nearest anions, and their means are over the cations. The mean bond length averages each kind of bond's median. The formation energy is from the elements' crystals and molecules, whose runs had their own cutoff and k-meshes, with no correction. The electrons' responses are plain r²SCAN's. The spectrum is of independent electrons on a finer mesh, with the empty bands raised by HSE06's shift. Tauc's line is fitted where α is 30,000 to 200,000 per cm, and no gap is given where it ends well below the cells' lowest transitions. The index is at 633 nm, from ε∞ in a finite field, with that spectrum's dispersion.", "check_against_measurements": {"summary": "Against measurements on dense films and bulk glasses of oxides and oxynitrides, this method's mean error, and its root-mean-square error in a change, were: density 1% low and 5% (45 cases); Young's modulus 18% low and 21% (29 cases); index 1% high and 3% (34 cases); dielectric constant κ 3% low and 37% (76 cases); Tauc gap 13% low and 23% (31 cases, and 1 with no value). Over amorphous materials of all sorts, they were 1% high and 2% for 50 bond lengths, and 1% high and 13% for 53 coordination numbers. No formation energy or thermal conductivity was compared.", "properties": {"density": {"bar": "met", "least_change_taken_as_resolved": "12%"}, "Young's modulus": {"bar": "missed, with an error in a change of 21% (23% among films), against a bar of 11% and 64% for predicting no change", "least_change_taken_as_resolved": "26%"}, "refractive index": {"bar": "missed, with an error in a change of 4.1% among films, against a bar of 3.5% and 19% for predicting no change", "least_change_taken_as_resolved": "7%"}, "dielectric constant κ": {"bar": "missed, with an error in a change of 37% (45% among films), against a bar of 15% and 90% for predicting no change", "least_change_taken_as_resolved": "57%"}, "mean bond length": {"bar": "missed, with an error in a change of 2.7% among films, against a bar of 2% and 22% for predicting no change", "least_change_taken_as_resolved": "4%"}, "mean coordination number": {"bar": "missed, with an error in a change of 13% (15% among films), against a bar of 10% and 69% for predicting no change", "least_change_taken_as_resolved": "17%"}}}, "atoms_in_the_cell": {"In": 2, "O": 67, "Si": 7, "Sn": 25}, "density_g_per_cm3": 5.782, "youngs_modulus_gpa": 118.283, "mean_coordination": 5.324, "mean_bond_length_angstrom": 1.999, "formation_energy_ev_per_atom": -1.935, "bulk_modulus_gpa": 96.312, "shear_modulus_gpa": 45.658, "failures": [], "structure_from_the_learned_potential": {"cubic_cell_side_angstrom": 10.896, "positions_angstrom": {"In": [[3.216, 4.689, 7.303], [8.953, 0.828, 8.73]], "O": [[7.974, 5.547, 10.387], [4.222, 9.282, 2.989], [6.841, 3.699, 5.084], [9.486, 9.799, 9.693], [8.232, 5.101, 7.509], [5.65, 1.455, 0.219], [8.717, 1.986, 10.559], [1.717, 9.426, 9.162], [3.63, 7.982, 5.762], [2.499, 1.173, 10.14], [9.032, 4.324, 4.179], [2.456, 8.282, 0.68], [8.059, 2.119, 2.493], [9.122, 7.985, 0.655], [10.515, 7.09, 9.293], [3.12, 10.262, 4.947], [10.854, 1.815, 9.099], [0.178, 1.619, 5.924], [9.655, 7.558, 6.963], [2.525, 1.95, 4.26], [2.274, 3.721, 8.96], [0.376, 6.232, 1.577], [8.236, 6.918, 4.772], [2.965, 0.776, 1.956], [4.925, 2.649, 3.502], [7.088, 10.744, 8.398], [1.242, 8.585, 6.663], [0.274, 0.133, 3.739], [2.702, 5.82, 10.488], [6.997, 8.145, 6.718], [0.656, 3.265, 3.842], [10.533, 8.228, 3.337], [5.598, 1.037, 5.397], [10.405, 3.988, 6.686], [7.367, 8.077, 9.542], [7.292, 9.966, 0.397], [0.785, 9.981, 1.331], [2.292, 0.389, 7.14], [5.479, 5.917, 3.628], [6.434, 3.39, 9.85], [5.303, 7.525, 1.141], [6.492, 4.255, 1.76], [8.505, 1.486, 5.161], [3.103, 5.239, 5.257], [0.307, 5.999, 4.631], [5.45, 5.989, 10.054], [4.839, 10.22, 7.391], [9.174, 10.395, 2.185], [10.449, 4.613, 9.677], [4.619, 2.001, 8.54], [0.138, 1.566, 1.54], [4.438, 9.7, 0.014], [9.8, 4.232, 1.337], [7.69, 2.245, 7.573], [8.802, 9.339, 5.054], [1.47, 5.971, 7.346], [5.224, 4.773, 7.428], [4.238, 8.06, 8.609], [9.988, 10.474, 7.282], [6.813, 8.687, 3.01], [2.131, 3.006, 6.563], [5.824, 0.402, 2.833], [8.132, 6.343, 2.243], [1.463, 3.494, 0.489], [4.03, 3.491, 10.804], [2.273, 7.836, 3.727], [2.808, 4.278, 2.427]], "Si": [[3.482, 8.811, 4.322], [1.308, 2.505, 5.239], [10.647, 0.077, 2.211], [2.637, 4.229, 10.477], [8.403, 7.99, 5.961], [8.308, 9.003, 10.525], [5.039, 2.491, 10.036]], "Sn": [[5.944, 1.109, 7.333], [2.964, 9.453, 7.377], [3.96, 7.399, 10.515], [8.606, 3.407, 6.134], [10.794, 8.872, 8.279], [6.839, 1.856, 3.986], [7.35, 5.355, 3.872], [4.062, 0.686, 3.772], [6.591, 6.035, 0.889], [6.659, 5.055, 8.727], [8.687, 8.486, 2.875], [1.775, 6.851, 5.55], [9.831, 6.058, 0.112], [1.829, 1.797, 8.341], [6.117, 8.945, 8.267], [4.191, 4.466, 3.785], [10.346, 5.604, 7.832], [1.092, 8.04, 2.084], [9.972, 0.082, 5.328], [5.744, 9.602, 1.631], [2.512, 10.346, 0.146], [1.931, 2.478, 2.272], [10.486, 2.883, 10.802], [7.202, 2.582, 0.827], [10.604, 4.922, 3.136]]}}, "structure_relaxed_by_dft": {"cubic_cell_side_angstrom": 10.865, "positions_angstrom": {"In": [[3.219, 4.681, 7.288], [8.936, 0.822, 8.708]], "O": [[7.947, 5.529, 10.366], [4.193, 9.273, 2.955], [6.81, 3.689, 5.074], [9.472, 9.763, 9.67], [8.22, 5.094, 7.48], [5.603, 1.431, 0.222], [8.681, 1.973, 10.53], [1.729, 9.409, 9.131], [3.639, 7.936, 5.73], [2.525, 1.18, 10.105], [9.006, 4.312, 4.179], [2.464, 8.262, 0.677], [8.04, 2.108, 2.488], [9.105, 7.958, 0.669], [10.521, 7.07, 9.286], [3.127, 10.21, 4.946], [10.836, 1.79, 9.089], [0.16, 1.639, 5.904], [9.629, 7.54, 6.96], [2.52, 1.926, 4.24], [2.259, 3.723, 8.933], [0.392, 6.212, 1.563], [8.188, 6.902, 4.777], [2.966, 0.763, 1.934], [4.902, 2.641, 3.461], [7.062, 10.729, 8.399], [1.241, 8.553, 6.629], [0.302, 0.114, 3.735], [2.675, 5.821, 10.45], [6.975, 8.145, 6.735], [0.672, 3.264, 3.818], [10.511, 8.168, 3.343], [5.557, 1.06, 5.391], [10.399, 3.96, 6.685], [7.332, 8.049, 9.546], [7.284, 9.964, 0.401], [0.777, 9.956, 1.313], [2.262, 0.387, 7.102], [5.454, 5.926, 3.595], [6.4, 3.368, 9.819], [5.278, 7.505, 1.136], [6.457, 4.233, 1.761], [8.47, 1.47, 5.145], [3.098, 5.22, 5.232], [0.288, 5.959, 4.659], [5.417, 5.956, 10.024], [4.822, 10.211, 7.375], [9.147, 10.357, 2.206], [10.404, 4.586, 9.641], [4.571, 2.02, 8.501], [0.137, 1.564, 1.537], [4.448, 9.667, 10.828], [9.761, 4.222, 1.335], [7.667, 2.251, 7.553], [8.778, 9.312, 5.042], [1.478, 5.957, 7.339], [5.225, 4.772, 7.39], [4.215, 8.023, 8.559], [9.972, 10.44, 7.264], [6.782, 8.655, 3.003], [2.152, 3.001, 6.535], [5.821, 0.393, 2.827], [8.109, 6.32, 2.249], [1.449, 3.486, 0.486], [4.004, 3.489, 10.794], [2.274, 7.787, 3.692], [2.793, 4.283, 2.404]], "Si": [[3.478, 8.763, 4.293], [1.313, 2.502, 5.219], [10.62, 0.081, 2.208], [2.616, 4.231, 10.45], [8.373, 7.974, 5.966], [8.295, 8.979, 10.51], [4.992, 2.478, 10.014]], "Sn": [[5.921, 1.122, 7.323], [2.962, 9.433, 7.311], [3.948, 7.377, 10.464], [8.601, 3.394, 6.112], [10.784, 8.843, 8.263], [6.81, 1.854, 3.975], [7.318, 5.344, 3.877], [4.051, 0.671, 3.758], [6.562, 6.014, 0.897], [6.649, 5.042, 8.703], [8.661, 8.457, 2.894], [1.777, 6.82, 5.531], [9.808, 6.038, 0.109], [1.832, 1.801, 8.31], [6.082, 8.935, 8.281], [4.181, 4.461, 3.753], [10.327, 5.587, 7.811], [1.086, 8.027, 2.063], [9.951, 0.084, 5.313], [5.73, 9.579, 1.611], [2.521, 10.316, 0.129], [1.937, 2.469, 2.251], [10.445, 2.872, 10.774], [7.163, 2.558, 0.825], [10.573, 4.915, 3.13]]}}, "run_times": ["melt and quench on the learned potential PET-MAD-S 1.6 (with VASP's single points, to correct its pressure), 6 runs (100 to 101 atoms): 2,789 to 4,603 s each on 16 vCPUs (AMD EPYC).", "r²SCAN+rVV10 relaxation in VASP, 6 runs (100 to 101 atoms): 429 to 1,326 s each on 16 vCPUs (AMD EPYC).", "r²SCAN response to a field in VASP, 4 runs (100 to 101 atoms): 2,892 to 4,892 s each on 16 vCPUs (AMD EPYC).", "r²SCAN+rVV10 force constants in VASP, 4 runs (100 to 101 atoms): 983 to 1,268 s each on 16 vCPUs (AMD EPYC).", "r²SCAN+rVV10 elastic constants in VASP, 6 runs (100 to 101 atoms): 1,216 to 2,494 s each on 16 vCPUs (AMD EPYC, Intel Xeon).", "HSE06 levels in VASP, 4 runs (100 to 101 atoms): 213 to 345 s each on 16 vCPUs (AMD EPYC, Intel Xeon).", "r²SCAN optical spectrum in VASP, 4 runs (100 to 101 atoms): 1,172 to 2,392 s each on 16 vCPUs (AMD EPYC, Intel Xeon)."]}